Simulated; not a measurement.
{"formula": "P", "space_group": "P-1", "property": "refractive index and optical absorption", "method": {"name": "r²SCAN+rVV10 by independent particles, moved to HSE06's gap, without excitons, local fields, phonons or spin–orbit coupling", "program": "dft", "known_error": "In our tests on 54 crystals with direct gaps over 1.2 eV, it missed the refractive index measured below the gap by 3% on average, while Abbe numbers were about a quarter too high, and absorption near the edge was often only half the measured."}, "notes": ["Local fields would lower the index and the absorption most for light polarised perpendicular to its chains.", "The onsets share the error of HSE06's gap. In our tests on 150 semiconductors to which it gave 1 to 4 eV, HSE06 missed the measured gap by 0.3 eV on average, and was up to about 1 eV too narrow in ionic ones.", "Coordinates of k are in the reciprocal axes of the conventional cell.", "The remaining notes are on the crystal's structure and ground state.", "The gap in r²SCAN+rVV10 is typically 20 to 30% too narrow, by our tests."], "structure": {"cell": {"a": 7.134, "b": 11.683, "c": 12.378, "alpha": 105.02, "beta": 107.14, "gamma": 96.34}, "sites": [["P", "2i", 0.0043, 0.4297, 0.3366], ["P", "2i", 0.0362, 0.9495, 0.4209], ["P", "2i", 0.0379, 0.1029, 0.3457], ["P", "2i", 0.0368, 0.4731, 0.7955], ["P", "2i", 0.0466, 0.9887, 0.8462], ["P", "2i", 0.0823, 0.4172, 0.0657], ["P", "2i", 0.1193, 0.8342, 0.9081], ["P", "2i", 0.1811, 0.27, 0.1345], ["P", "2i", 0.2306, 0.6586, 0.3328], ["P", "2i", 0.2343, 0.8273, 0.6478], ["P", "2i", 0.2421, 0.7242, 0.7733], ["P", "2i", 0.2506, 0.1858, 0.6565], ["P", "2i", 0.2574, 0.7756, 0.2233], ["P", "2i", 0.2899, 0.3689, 0.3291], ["P", "2i", 0.298, 0.2406, 0.848], ["P", "2i", 0.3635, 0.0808, 0.9055], ["P", "2i", 0.3842, 0.6705, 0.089], ["P", "2i", 0.4038, 0.4989, 0.1291], ["P", "2i", 0.4628, 0.5449, 0.3249], ["P", "2i", 0.4889, 0.9736, 0.7724], ["P", "2i", 0.4891, 0.0824, 0.65]], "relaxed_in": "r²SCAN+rVV10", "starting_structure": "a calculated one from the Materials Project"}, "values": {"refractive_index_at_long_wavelengths": 2.93, "electronic_permittivity": 8.61, "refractive_index_at_589_nm": 3.25, "refractive_index_at_589_nm_by_polarisation": {"at 41° from a": 3.02, "at 45° from c": 3.21, "at 34° from b": 3.51}, "birefringence_at_long_wavelengths": 0.366, "birefringence_at_589_nm": 0.494, "abbe_number": null, "onset_of_direct_absorption_at_1_per_μm_eV": 2.51, "onset_above_band_gap_eV": 0.17, "onset_of_direct_absorption_at_10_per_μm_eV": 2.81, "direct_absorption_at_589_nm_per_μm": 0, "efficiency_of_an_ideal_solar_cell_0.5_μm_thick_by_direct_absorption_percent": 11.7}, "measured": ["Measured on P (I-43m): refractive index 2.117 (at 589 nm, optically isotropic form).", "Measured on P (white (yellow), I-43m): refractive index 2.144.", "Measured on P (I-43m): refractive index 2.1442 (at 589 nm, isotropic form).", "Measured on P (black phosphorus, Cmce): size of the birefringence 0.245 (at 520 nm)."], "ground_state": {"method": "r²SCAN+rVV10", "program": "dft", "energy_above_hull_meV_per_atom": 0, "magnetic_order": "none"}, "notes_on_the_results": {"notes": ["Every transition is moved up by 0.52 eV, which makes the least direct gap 2.40 eV, as in HSE06. The band gap in HSE06 is 2.34 eV, and without phonons nothing is absorbed between the two.", "The transition across r²SCAN+rVV10's least direct gap, at a point near k = (0.05, 0.47, −0.02), is weak: its Kane energy 2|p|²/m is 0.02 eV, as a mean over polarisations. The first transition at that point whose mean Kane energy is 1 eV or more lies 1.01 eV higher.", "Some polarisation reaches 1 per μm at 2.49 eV, and at 2.61 eV all of them do, a spread of 0.13 eV.", "Up to 9 eV, the mean ε₂, smoothed, has a peak of 16 at 5.7 eV.", "The mean index rises by 0.4100 from 656 to 486 nm, for an Abbe number of 5.5, which doesn't count, since the crystal absorbs at or near those wavelengths.", "Sunlight (AM1.5G) offers 8.3 mA/cm² above the band gap of 2.34 eV, of which a film 500 nm thick on a mirror, with no reflection at its front, absorbs 6.2. With only the radiative loss of a perfect absorber with that gap, a film's efficiency would be 11.7%."]}, "run_times": {"this_property": ["HSE06 single point with band energies (42 atoms, 6 k-points, bands at 8 k-points): 5.9 min on 32 vCPUs (AMD EPYC).", "r²SCAN+rVV10 single point with independent-particle optics, 2 runs (42 atoms, 24 k-points): 60 s (1 k-point for the optics, 69 empty bands) and 15 min (174 empty bands) on 16 vCPUs.", "Together these used 7.4 vCPU-hours."]}}